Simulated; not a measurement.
{"formula": "In2Te2S", "space_group": "Imm2", "property": "Bader charges", "method": {"name": "r²SCAN+rVV10, with Bader's analysis of the density", "program": "our DFT code", "known_error": "In our tests on over 100 crystals, our DFT code's and VASP's mean charges of an element differed by 0.01 e in the median, and by about 0.3 e at most, in perchlorates, where our DFT code's match a calculation with all the electrons."}, "notes": ["A Bader charge is not an oxidation state: in a salt it's usually smaller, and in an alloy it also counts how the atoms share the space.", "Our own script averages the atoms' charges, and gives any maximum of the density on a bond between two like atoms of a non-metal or metalloid to those atoms.", "The values leave out spin–orbit coupling.", "The remaining notes are on the crystal's structure and ground state.", "The gap in r²SCAN+rVV10 is typically 20 to 30% too narrow, by our tests.", "With spin–orbit coupling a gap in r²SCAN+rVV10 is usually too narrow, so it needn't be nearer the real one than the gap without."], "values": {"mean_charges_e": {"In": 0.96, "Te": -0.52, "S": -0.87}, "mean_basin_volumes_Å3": {"In": 22.8, "Te": 41.9, "S": 34.1}}, "structure": {"cell": {"a": 4.362, "b": 12.73, "c": 5.889}, "sites": [["In", "4d", 0, 0.1507, 0], ["Te", "4d", 0, 0.3532, 0.1906], ["S", "2a", 0, 0, 0.2505]], "relaxed_in": "r²SCAN+rVV10", "starting_structure": "a calculated one, made by putting other elements into a structure from the Materials Project or the Crystallography Open Database and relaxing it with the learned potential PET-OMat"}, "ground_state": {"method": "r²SCAN+rVV10", "program": "our DFT code", "energy_above_hull_meV_per_atom": 45, "magnetic_order": "none"}, "run_times": {"this_property": ["Our DFT code, r²SCAN+rVV10 single point with Bader charges (5 atoms, 240 k-points): 19 s on 4 vCPUs (Intel Xeon)."]}}